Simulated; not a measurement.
{"formula": "SrHfO3", "space_group": "Cmcm", "property": "infrared spectrum", "method": {"name": "r²SCAN, from the harmonic vibrations at Γ and the Born charges", "program": "dft", "known_error": "In our tests of r²SCAN on 200 measured infrared and Raman lines of 41 crystals, half of the frequencies were within 1.6% and nine in ten within 7%, soft ones worst, but no intensity was compared with a measurement."}, "notes": ["By symmetry, the optical modes are 7Ag + 7B1g + 4B2g + 6B3g, seen in Raman spectra alone; 9B1u + 10B2u + 8B3u, seen in infrared spectra alone; and 6Au, seen in neither.", "The lines are at their harmonic, transverse frequencies, and a negative one is imaginary. Stability away from Γ wasn't calculated. Only some are described one by one, mostly the strongest. Intensities are areas, averaged over directions and for a mole of the formula as it's written. A relative one has the largest as 100, and is null where symmetry forbids the line. Brackets give the direction of the field that is absorbed. Only the main shares of the kinetic energy are given. A line with no motion named may still stretch bonds.", "The values leave out spin–orbit coupling.", "The remaining notes are on the crystal's structure and ground state.", "The gap in r²SCAN is typically 20 to 30% too narrow, by our tests."], "caution": "Some of these results are doubtful; see the notes after them.", "structure": {"cell": {"a": 8.131, "b": 8.225, "c": 8.182}, "sites": [["Sr", "4c", 0, 0.0065, 0.25], ["Sr", "4c", 0, 0.5101, 0.25], ["Hf", "8d", 0.25, 0.25, 0], ["O", "8e", 0.2143, 0, 0], ["O", "8f", 0, 0.2833, 0.0434], ["O", "8g", 0.2053, 0.746, 0.25]], "relaxed_in": "r²SCAN", "starting_structure": "a calculated one from the Materials Project"}, "values": {"infrared_active_lines": 27, "strongest_line_cm-1": null, "as_calculated_for_the_unstable_structure": {"strongest_line_cm-1": 548, "its_intensity_km_per_mol": 639, "total_intensity_km_per_mol": 5552, "highest_polar_longitudinal_frequency_cm-1": 722, "lines": [{"frequency_cm-1": -77, "symmetry": "B1g", "relative_intensity": null, "raman_active": true, "kinetic_energy": "O 78%, Sr 22%"}, {"frequency_cm-1": 175, "symmetry": "B3u (∥ a)", "relative_intensity": 42, "raman_active": false, "kinetic_energy": "Hf 55%, O 31%"}, {"frequency_cm-1": 195, "symmetry": "B1u (∥ c)", "relative_intensity": 78, "raman_active": false, "kinetic_energy": "Hf 57%, O 41%"}, {"frequency_cm-1": 207, "symmetry": "B2u (∥ b)", "relative_intensity": 61, "raman_active": false, "kinetic_energy": "O 50%, Hf 39%"}, {"frequency_cm-1": 234, "symmetry": "B2u (∥ b)", "relative_intensity": 48, "raman_active": false, "kinetic_energy": "O 77%"}, {"frequency_cm-1": 255, "symmetry": "B3u (∥ a)", "relative_intensity": 55, "raman_active": false, "kinetic_energy": "O 58%, Hf 40%"}, {"frequency_cm-1": 529, "symmetry": "B3u (∥ a)", "relative_intensity": 94, "raman_active": false, "kinetic_energy": "O 99%", "motion": "stretches Hf–O"}, {"frequency_cm-1": 544, "symmetry": "B1u (∥ c)", "relative_intensity": 73, "raman_active": false, "kinetic_energy": "O 99%", "motion": "stretches Hf–O"}, {"frequency_cm-1": 548, "symmetry": "B2u (∥ b)", "relative_intensity": 100, "raman_active": false, "kinetic_energy": "O 99%", "motion": "stretches Hf–O"}, {"frequency_cm-1": 824, "symmetry": "B2g", "relative_intensity": null, "raman_active": true, "kinetic_energy": "O 100%", "motion": "stretches Hf–O"}], "all_absorbing_lines_cm-1": [81, 82, 85, 103, 115, 124, 135, 167, 175, 195, 199, 207, 214, 215, 224, 231, 234, 255, 293, 300, 328, 352, 431, 529, 532, 544, 548], "their_relative_intensities": [13, 10, 9, 0, 30, 24, 13, 2, 42, 78, 3, 61, 19, 40, 38, 30, 48, 55, 35, 14, 2, 0, 5, 94, 27, 73, 100]}}, "ground_state": {"method": "r²SCAN", "program": "dft", "energy_above_hull_meV_per_atom": 0, "magnetic_order": "none"}, "notes_on_the_results": {"notes": ["The second strongest line, at 529 cm⁻¹, is 94% as strong as the strongest, so a small error could make them change places. No line or strength counts as a value, since the structure is unstable.", "The Born charges, as means over directions and each element's atoms, are 2.51 for Sr, 5.63 for Hf and −2.71 for O.", "An imaginary frequency means that in r²SCAN the crystal would distort along that vibration. Moving the atoms along the vibration at 77i cm⁻¹ would lower the space group to P2_1/m."]}, "run_times": {"this_property": ["r²SCAN DFPT Γ-point phonons, permittivity and Born charges with their ground state (20 atoms, 32 k-points, 144-point k-mesh for the field's response in a reduced basis): 4.7 min on 16 vCPUs (AMD EPYC)."]}}